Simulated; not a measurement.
{"formula": "Mg5RhCu", "space_group": "Cmcm", "property": "relaxed structure and formation energy", "method": {"name": "r²SCAN", "program": "dft", "known_error": "On alloys and other crystals with few anions or none in our tests, it missed measured formation enthalpies by 0.05 eV per atom and volumes by 1.5% on average. Its competing phases and elements may have used any of our builds. Put on one zero, their energies agreed within 0.13 meV per atom in nine of ten, but about one magnetic run in fifty ended in another state."}, "notes": ["DFT took every step of the relaxation. No distortion of lower symmetry was looked for, except any that an order of spins or orbitals brings, so the crystal may be unstable against one.", "The hull is built from a list of measured and predicted phases of these elements, in the same method. Most of those were relaxed by a learned potential and then loosely by DFT, which in a few left the potential's cell as it was.", "In our tests the cohesive energies of 22 transition metals missed by 0.4 eV per atom on average, and a compound carries its elements' errors in proportion.", "The states at the Fermi level are averaged over about 0.1 eV.", "A label such as Mg1 counts that element's sites, in the structure's order.", "The formation energy is relative to hcp Mg, fcc Rh and fcc Cu.", "Our list of phases has no other structure of this formula, so none was compared."], "caution": "Some of these results are doubtful; see the notes after them.", "structure": {"cell": {"a": 7.222, "b": 6.115, "c": 11.787}, "sites": [["Mg", "4c", 0, 0.0215, 0.25], ["Mg", "16h", 0.2132, 0.3247, 0.1103], ["Rh", "4a", 0, 0, 0], ["Cu", "4c", 0, 0.5867, 0.25]], "relaxed_in": "r²SCAN", "before_relaxation": {"source": "a calculated one from the Alexandria database", "space_group": "Cmcm", "cell": {"a": 7.264, "b": 6.194, "c": 11.807}, "sites": [["Mg", "4c", 0, 0.0191, 0.25], ["Mg", "16h", 0.2119, 0.3245, 0.11], ["Rh", "4a", 0, 0, 0], ["Cu", "4c", 0, 0.588, 0.25]]}}, "values": {"formation_energy_eV_per_atom": -0.122, "energy_above_hull_meV_per_atom": 128, "cohesive_energy_eV_per_atom": 2.68, "band_gap_eV": 0.0, "states_at_fermi_level_per_eV_per_atom": 0.34, "unenhanced_sommerfeld_coefficient_mJ_per_K2_per_mol_of_atoms": 0.8, "density_g_per_cm3": 3.67, "volume_Å3_per_atom": 18.59, "magnetic_order": "none", "dimensions_of_bonding": 3, "is_polar": false, "nearest_neighbours_Å": {"Mg–Cu": 2.66, "Mg–Rh": 2.67}, "neighbours": {"Mg1": "1 Cu at 2.66 Å, 8 Mg (4 at 2.91 and 4 at 2.92 Å) and 2 Rh at 2.95 Å", "Mg2": "2 Rh at 2.67 and 2.83 Å, 2 Cu at 2.77 and 3.02 Å and 8 Mg at 2.81 to 3.37 Å", "Rh": "10 Mg (4 at 2.67, 4 at 2.83 and 2 at 2.95 Å)", "Cu": "9 Mg (1 at 2.66, 4 at 2.77 and 4 at 3.02 Å)"}, "shortest_distances_of_other_pairs_Å": {"Rh–Cu": 3.88}, "lowest_mixture_of_other_formulas": [{"formula": "Mg4RhCu", "space_group": "I422", "share_of_atoms": 0.549, "formation_energy_eV_per_atom": -0.281, "structure_is_by_analogy": true}, {"formula": "Mg44Rh7", "space_group": "F-43m", "share_of_atoms": 0.374, "formation_energy_eV_per_atom": -0.228, "structure_is_from": "the Materials Project"}, {"formula": "MgCu2", "space_group": "Fd-3m", "share_of_atoms": 0.077, "formation_energy_eV_per_atom": -0.126, "structure_is_from": "the Materials Project"}], "energy_above_that_mixture_meV_per_atom": 128, "lower_form_from_a_second_start": {"space_group": "P4/mmm", "cell": {"a": 4.549, "c": 6.391}, "sites": [["Mg", "1a", 0, 0, 0], ["Mg", "4i", 0, 0.5, 0.2783], ["Rh", "1b", 0, 0, 0.5], ["Cu", "1c", 0.5, 0.5, 0]]}}, "notes_on_the_results": {"notes": ["Started from a learned potential's guess instead, DFT relaxes the crystal into another form, with space group P4/mmm and 18.89 Å³ per atom, which is 12 meV per atom lower, and which the energy above the hull doesn't count.", "Neighbours in that form: Mg1 has 8 Mg at 2.89 Å, 2 Rh at 3.20 Å and 4 Cu at 3.22 Å. Mg2 has 2 Rh at 2.68 Å, 7 Mg (1 at 2.83, 2 at 2.89 and 4 at 3.22 Å) and 2 Cu at 2.89 Å. Rh has 10 Mg (8 at 2.68 and 2 at 3.20 Å). Cu has 12 Mg (8 at 2.89 and 4 at 3.22 Å) [distorted cuboctahedron].", "The other values and the later notes are of the crystal, and not of that form.", "No lower state came from starting with parallel or opposed spins."]}, "run_times": {"relaxation_and_ground_state": ["The learned potential PET-MAD, first guess at the structure, which DFT may not use (14 atoms): 13 s on 4 vCPUs (AMD EPYC).", "r²SCAN single point, 8 runs (14 atoms): from 18 s (128 k-points, light settings) to 46 s (128 k-points, spin-polarised, light settings) on 4 vCPUs (Intel Xeon), summing to 4.4 min.", "r²SCAN single point, 12 runs: from 9 s (14 atoms, 144 k-points, spin-polarised, light settings) to 56 s (28 atoms, 72 k-points, spin-polarised, light settings) on 16 vCPUs, summing to 5.2 min.", "r²SCAN relaxation, 5 runs (14 atoms): from 12 s (64 k-points, 4 steps) to 32 s (324 k-points, 4 steps) on 16 vCPUs (Intel Xeon), summing to 1.8 min.", "r²SCAN single point with band energies (14 atoms, 216 k-points, bands at 144 k-points): 13 s on 16 vCPUs (Intel Xeon).", "Together these used 2.3 vCPU-hours."]}}